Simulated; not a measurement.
{"formula": "Rb2TeI6", "space_group": "P4/mnc", "property": "effective masses", "method": {"name": "r²SCAN+rVV10 without spin–orbit coupling or phonons, as the bare bands' conductivity masses, averaged over each edge's carriers at 300 K", "program": "The DFT code and BoltzTraP2 26.3.1", "known_error": "In our tests against HSE06 with spin–orbit coupling, r²SCAN's mean masses were 8% off for the electrons of 12 semiconductors and 13% off for the holes of nine, which were mostly too light."}, "notes": ["A carrier's mass is the harmonic mean over directions.", "The distance to the next band is the least at one k-point, among the states within 0.1 eV of the edge.", "Spin–orbit coupling on its heavy atoms can change the masses markedly.", "Spin–orbit coupling splits a degenerate valence top, and can make the holes' density-of-states mass lighter.", "The remaining notes are on the crystal's structure and ground state.", "The gap of a halide in r²SCAN+rVV10 is typically 25 to 35% too narrow, by our tests.", "With spin–orbit coupling a gap in r²SCAN+rVV10 is usually too narrow, so it needn't be nearer the real one than the gap without."], "caution": "Some of these results are doubtful; see the notes after them.", "structure": {"cell": {"a": 7.939, "c": 12.162}, "sites": [["Rb", "4d", 0, 0.5, 0.25], ["Te", "2a", 0, 0, 0], ["I", "4e", 0, 0, 0.2432], ["I", "8h", 0.2051, 0.3095, 0]], "relaxed_in": "r²SCAN+rVV10", "starting_structure": "a calculated one from the Materials Project"}, "values": {"electron_mass_mₑ": 0.51, "electron_masses_by_direction_mₑ": {"in the ab plane": 0.55, "along c": 0.44}, "electron_density_of_states_mass_mₑ": 1.3, "effective_density_of_conduction_states_at_300_K_per_cm3": 3.6e+19, "conduction_bottom_at": "R", "distance_to_the_next_conduction_band_eV": 0.0, "hole_mass_mₑ": 0.93, "hole_masses_by_direction_mₑ": {"in the ab plane": 0.62, "along c": 28}, "hole_density_of_states_mass_mₑ": 2.3, "effective_density_of_valence_states_at_300_K_per_cm3": 8.5e+19, "valence_top_at": "A", "distance_to_the_next_valence_band_eV": 0.0}, "ground_state": {"method": "r²SCAN+rVV10", "program": "dft", "energy_above_hull_meV_per_atom": 0, "magnetic_order": "none"}, "notes_on_the_results": {"notes": ["Two bands meet at the conduction bottom, to within 5 meV.", "Two bands meet at the valence top, to within 5 meV.", "With spin–orbit coupling the valence top is at M, so the holes' masses may differ from these.", "The remaining notes are on the crystal's structure and ground state.", "The ground state's band edges weren't searched for again with spin–orbit coupling, so its gap with that may be too wide."]}, "run_times": {"this_property": ["r²SCAN+rVV10 single point with band energies, 6 runs (18 atoms, 18 k-points): from 10 s (bands at 15 k-points) to 81 s (bands at 320 k-points) on 16 vCPUs (AMD EPYC), summing to 4.7 min.", "BoltzTraP2, band interpolation and Boltzmann transport (18 atoms, 9 bands, 465 irreducible k-points): 5 s on 4 vCPUs (Intel Xeon).", "Together these used 76 vCPU-minutes."]}}